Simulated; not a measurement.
{"formula": "KBaPuO4", "space_group": "I4mm", "property": "magnetic ground state among collinear orders", "method": {"name": "r²SCAN", "program": "dft", "known_error": "On compounds of Ce, Yb and the actinides in our tests, it told rightly whether a magnet has a net moment or is an antiferromagnet in 29 of 41, and gave moments to 30 of 43 that have no magnetic order."}, "notes": ["The moments are spins alone, and a site's is that within a sphere whose radius is about 0.4 of its atom's shortest bond.", "A label such as O1 counts that element's sites, in the structure's order.", "The values with spin–orbit coupling rest on a further run, with no atom moved and the spins started along c. All the others leave it out. A small change in an actinide's spin doesn't show that the coupling matters little.", "A partly filled 5f shell has several states in r²SCAN, and a calculation can end in one that is up to 0.1 eV per atom above the lowest, with another gap and another ranking of the magnetic orders.", "The moments on plutonium are the spins alone, without the orbital moment, which opposes the spin and is usually as large or larger. The real moments on plutonium, and their order, may be quite different, or they may vanish.", "r²SCAN puts the filled 5f levels of plutonium too high and the empty ones too low, so the real gap may be much wider than r²SCAN's, as it was by 1.5 to 2 eV in our tests of three dioxides."], "caution": "Some of these results are doubtful; see the notes after them.", "structure": {"cell": {"a": 4.395, "c": 13.067}, "sites": [["K", "2a", 0, 0, 0], ["Ba", "2a", 0, 0, 0.2896], ["Pu", "2a", 0, 0, 0.6418], ["O", "2a", 0, 0, 0.4892], ["O", "2a", 0, 0, 0.7965], ["O", "4b", 0, 0.5, 0.1527]], "relaxed_in": "r²SCAN", "starting_structure": "a calculated one from the Alexandria database"}, "values": {"magnetic_order": "antiferromagnetic", "kind_of_order_is_decided_in_this_method": true, "net_moment_μB_per_formula_unit": 0.0, "site_moments_μB": {"Pu": [2.7, -2.7], "O1": [0.12, -0.12], "O2": [0.12, -0.12], "O3": [0.05, -0.05, 0.0]}, "with_spin_orbit": {"sizes_of_spin_moments_μB": {"Pu": 2.54}}, "without_it_on_the_same_k_points": {"sizes_of_spin_moments_μB": {"Pu": 2.7}}, "list_of_orders_from_another_structure_or_filling": [{"order": "the ground state's order (spins opposed in half of the Pu–Pu pairs at 4.37 Å and half at 7.25 Å)", "energy_meV_per_magnetic_atom": -136}, {"order": "spins opposed in all of the Pu–Pu pairs at 4.37 Å and half at 7.25 Å", "energy_meV_per_magnetic_atom": -136}, {"order": "parallel spins", "energy_meV_per_magnetic_atom": 0}, {"order": "spins opposed in none of the Pu–Pu pairs at 4.37 Å and all at 7.25 Å", "energy_meV_per_magnetic_atom": 0.4}]}, "ground_state": {"method": "r²SCAN", "program": "dft", "energy_above_hull_meV_per_atom": 0}, "notes_on_the_results": {"notes": ["By their coarse meshes of k-points, the list's energies can be several meV off.", "Spins are opposed in half of the Pu–Pu pairs at 4.40 Å and in all at 6.22 Å. The spins form alternating (101) layers, 4.2 Å apart. The pairs that O bridges at over 140° are Pu–O–Pu at 4.40 Å (173°), half opposed.", "This is the lowest state found from nine collinear starts. The list's distances and energies, per Pu, are from rougher runs with fewer k-points, on the structure to which parallel spins first relaxed. With the two compared states relaxed and with the full k-points, this state lies 10.7 meV per Pu below parallel spins. The list leaves out the state without moments, which lies at +1379. In the list, the states at 0 and +0.4 are metals.", "Parallel spins gain 162 meV per Pu on leaving the crystal's symmetry, under which the electrons share a degenerate level's orbitals equally. That comes from filling some of those orbitals rather than others, together with the distortion, and mostly from the filling if the atoms hardly move. The comparison of the orders allows for it.", "Spin–orbit coupling, which the search of orders leaves out, splits an f shell's levels by itself, so the real crystal may gain nothing by distorting.", "In its magnetic order, a distortion shifts atoms by up to 0.01 Å, which is averaged out in the structure that is given.", "The list is from before parallel spins gained 162 meV per Pu, so its differences hold much of that gain, and aren't couplings of the spins."]}}